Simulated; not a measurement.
{"formula": "BaGa2O4", "space_group": "Cmc2_1", "property": "relaxed structure and formation energy", "method": {"name": "r²SCAN", "program": "dft", "known_error": "On oxides and halides in our tests, it missed measured formation enthalpies by 0.07 eV per atom and volumes by 1% on average. Its competing phases and elements may have used any of our builds. Put on one zero, their energies agreed within 0.13 meV per atom in nine of ten, but about one magnetic run in fifty ended in another state."}, "notes": ["A learned potential took the relaxation's first steps, and DFT finished it. No distortion of lower symmetry was looked for, except any that an order of spins or orbitals brings, so the crystal may be unstable against one.", "The hull is built from a list of measured and predicted phases of these elements, in the same method. Most of those were relaxed by a learned potential and then loosely by DFT, which in a few left the potential's cell as it was.", "A label such as Ba1 counts that element's sites, in the structure's order.", "The formation energy is relative to bcc Ba, α-Ga and O₂ molecules.", "The gap in r²SCAN is typically 20 to 30% too narrow, by our tests."], "structure": {"cell": {"a": 8.51, "b": 18.835, "c": 5.337}, "sites": [["Ba", "4a", 0, 0.1195, 0], ["Ba", "4a", 0, 0.37, 0.4643], ["Ga", "8b", 0.2042, 0.2102, 0.4728], ["Ga", "8b", 0.216, 0.0442, 0.4935], ["O", "4a", 0, 0.0525, 0.4845], ["O", "4a", 0, 0.2205, 0.3655], ["O", "8b", 0.2101, 0.3732, 0.8515], ["O", "8b", 0.2116, 0.2107, 0.818], ["O", "8b", 0.2243, 0.4635, 0.324]], "relaxed_in": "r²SCAN", "before_relaxation": {"source": "a guess, made by putting other elements into another crystal's structure, and relaxing or resizing it with learned potentials", "space_group": "Cmc2_1", "cell": {"a": 8.531, "b": 18.804, "c": 5.34}, "sites": [["Ba", "4a", 0, 0.1188, 0], ["Ba", "4a", 0, 0.3704, 0.4651], ["Ga", "8b", 0.2038, 0.2104, 0.4729], ["Ga", "8b", 0.2159, 0.044, 0.4909], ["O", "4a", 0, 0.0505, 0.4823], ["O", "4a", 0, 0.2204, 0.3652], ["O", "8b", 0.2115, 0.3731, 0.8489], ["O", "8b", 0.2119, 0.2105, 0.8179], ["O", "8b", 0.2235, 0.4634, 0.3207]]}}, "values": {"formation_energy_eV_per_atom": -2.454, "energy_above_hull_meV_per_atom": 0, "cohesive_energy_eV_per_atom": 5.18, "band_gap_eV": 3.85, "gap_is_direct": true, "least_direct_gap_eV": 3.85, "density_g_per_cm3": 5.29, "volume_Å3_per_atom": 15.27, "magnetic_order": "none", "dimensions_of_bonding": 3, "is_polar": true, "nearest_neighbours_Å": {"Ga–O": 1.84, "Ba–O": 2.67}, "neighbours": {"Ba1": "10 O at 2.67 to 3.24 Å [1 more O at 3.88 Å]", "Ba2": "7 O at 2.70 to 2.99 Å", "Ga1 and Ga2": "4 O at 1.84 to 1.85 Å [GaO₄ tetrahedron, angles 98 to 115°]", "O1": "2 Ga at 1.85 Å (170° apart) and 3 Ba (1 at 2.88, 1 at 3.03 and 1 at 3.24 Å)", "O2, O4 and O5": "2 Ga at 1.84 to 1.85 Å (117 to 142° apart) and 2 Ba at 2.67 to 2.99 Å", "O3": "2 Ga at 1.84 and 1.85 Å (116° apart) and 2 Ba at 2.73 and 3.10 Å"}, "shortest_distances_of_other_pairs_Å": {"Ga–Ga": 3.13, "Ba–Ga": 3.48}, "lowest_mixture_of_other_formulas": [{"formula": "Ba2Ga6O11", "space_group": "Pnnm", "share_of_atoms": 0.543, "formation_energy_eV_per_atom": -2.368, "structure_is_from": "the Materials Project"}, {"formula": "Ba3Ga4O9", "space_group": "P-1", "share_of_atoms": 0.457, "formation_energy_eV_per_atom": -2.528, "structure_is_from": "the Materials Project"}], "energy_above_that_mixture_meV_per_atom": -13}, "notes_on_the_results": {"notes": ["Through its 10 O, Ba1 shares faces with 2 Ba, edges with 2 Ba and 8 Ga, and corners with 3 Ba and 4 Ga. Through its 7 O, Ba2 shares faces with 2 Ba, edges with 2 Ga, and corners with 1 Ba and 10 Ga. Through its 4 O, Ga1 shares edges with 2 Ba, and corners with 4 Ba and 4 Ga (Ga–O–Ga 116 to 142°). Through its 4 O, Ga2 shares edges with 3 Ba, and corners with 3 Ba and 4 Ga (Ga–O–Ga 116 to 170°).", "Another structure of this formula, one from the Materials Project in space group P6_3, lies 7 meV per atom above the crystal.", "The relaxed crystal is itself among the listed phases, one built by analogy with a form of BaFe₂O₄.", "No moments survive from a start with parallel spins.", "The band gap is direct, at Γ. The valence bands are as high at the zone-boundary point k = (0.5, 0.5, 0), to within 0.01 eV. Here k is in the reciprocal axes of the conventional cell."]}, "run_times": {"relaxation_and_ground_state": ["The learned potential PET-MAD, first guess at the structure, which DFT may not use (28 atoms): 11 s on 4 vCPUs (Intel Xeon).", "r²SCAN single point (28 atoms, 24 k-points, spin-polarised): 29 s on 4 vCPUs (AMD EPYC).", "r²SCAN single point (28 atoms, 96 k-points): 21 s on 16 vCPUs (AMD EPYC).", "r²SCAN relaxation (28 atoms, 24 k-points, 5 steps): 14 s on 16 vCPUs (AMD EPYC).", "r²SCAN single point with band energies, 2 runs (28 atoms, 24 k-points): 18 s (bands at 30 k-points) and 27 s (bands at 53 k-points) on 16 vCPUs (AMD EPYC).", "Together these used 24 vCPU-minutes."]}}